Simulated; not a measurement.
{"title": "F₂ breaking the Si–Ge dimer bond of (*GeH)(*Si)₂SiH, on Si₀.₅Ge₀.₅(100)-(2×1), with one H on each dimer atom, at site 6", "sort": "cleavage of a dimer bond", "process": "chemical etching, by neutral molecules or atoms in a vacuum, with no ions, light or solvent", "equation": "(*GeH)(*Si)₂SiH + F₂(g) → (*Si)₂SiHF + *GeHF", "notation": "A star marks an atom that is bound to the rest of the solid, a dot a dangling bond, and (g) one molecule or atom in the gas.", "surface": "Si₀.₅Ge₀.₅(100)-(2×1), with one H on each dimer atom.", "molecules": ["F₂, fluorine"], "series": [{"series": "A molecule breaks one of a surface atom's bonds (the proton's relay: none; the surface: Si₀.₅Ge₀.₅(100)-(2×1), with one H on each dimer atom; the site: 6; the bond: to *GeH (a dimer bond); the atom's end groups: H; the atom's bonds to the solid: 3)", "what_changes": "the etchant", "here": "F₂"}, {"series": "A molecule breaks one of a surface atom's bonds (the etchant: F₂; the proton's relay: none; the surface: Si₀.₅Ge₀.₅(100)-(2×1), with one H on each dimer atom; the site: 6; the atom's end groups: H; the atom's bonds to the solid: 3; the kind of bond: one to the solid)", "what_changes": "the bond", "here": "to *GeH (a dimer bond)"}, {"series": "A molecule breaks one of a surface atom's bonds (the etchant: F₂; the proton's relay: none; the atom's end groups: H; the atom's bonds to the solid: 3; the kind of bond: one to the solid)", "what_changes": "the surface and its site, and where an atom has unlike bonds the one that breaks", "here": "Si₀.₅Ge₀.₅(100)-(2×1), with one H on each dimer atom; site 6; (*GeH)(*Si)₂SiH; bond to *GeH (a dimer bond)"}], "method": {"slab": "The slab was cut from the bulk crystal, with 7 atomic layers and an H-capped back. The lowest 2 layers and their H are held. For this record DFT relaxed all but the 32 held atoms of the slab's 80 (Ge₂₈Si₂₈H₂₄), in a periodic cell of 11.07 by 11.07 Å at 90° (1.22 nm²) that is 25 Å high. The cell's sides and the held atoms' places were set beforehand, with our DFT code, another plane-wave PAW code.", "dft": "Plane-wave PAW DFT in VASP 6.6.1, with a cutoff of 500 eV, a 2×2 mesh of k-points shifted from Γ by 0.5 and 0.5 of a step, Gaussian smearing of 0.01 eV and a dipole correction. Each gas is one molecule in a box, at the same cutoff. The PAW datasets are VASP's F_GW_new, Ge_GW, Ge_d, H_GW and Si, whose projectors are applied in real space on slabs. Of an element's two, the one with the d shell as valence is for its atoms in the bonds that the search named, those that leave, those bound to N, O or F before the step, and a gas's. Structures were converged on r²SCAN+rVV10's own forces, to 0.03 eV/Å unless a doubt says otherwise, by our optimiser, in which a learned potential only chooses the next point. Each energy is then a single point from a fresh start, with its total moment held at a whole number. Where a closed shell on a slab had orbitals that polarise easily, or a narrow gap, a start with opposed moments was tried too, and a triplet if that won, if the gap was narrow or, in r²SCAN+rVV10, if one atom had filled and empty levels close together. A molecule with a small gap was tried at other total moments. Other methods began from r²SCAN+rVV10's moments, and on a slab kept an open shell's total. The lowest state is given, and that search can miss a lower one. The values in HSE06-D3(BJ), rev-vdW-DF2 and RPBE are such single points on r²SCAN+rVV10's structures, and not those methods' own minima or saddles. RPBE has no dispersion term, so can put a state that dispersion binds, as it does a large adsorbed molecule, far too high. Short launches in RPBE start each run, seed its spins, and print the charges of r²SCAN+rVV10's orbitals, which they then hold still. Their energies and forces, of which VASP can warn, aren't used. HSE06's exact exchange is on VASP's coarser grid (PRECFOCK = Fast), which by an estimate puts about 1% of such cases off by 0.02 to 0.05 eV, or over 10% of a small value.", "search": "Paths were searched with the potential PET-MAD (PET-MAD-S 1.6, learned from r²SCAN without spin), with D3(BJ) added. From 1 choice of reacting atoms it relaxed 80 poses with the bonds half made, tried to climb from 16 of them to saddles, and drove the bonds from 26 other starts, and found 5 paths, repeats included. A path, or another reaction altogether, may exist. Beside those counts, a second search from 40 new starts, with another learned potential, offered DFT no further path. Paths that begin after some other reaction were refused. That was so for 1 of the first search's tries, so another reaction may come first. Products with no other broken bond were also sought from every side of the bond. In a further try DFT led the etchant to the bond along 2 open lines, which PET-MAD had helped to choose. On a line, one of the etchant's atoms was held near points 0.2 Å apart while the rest relaxed roughly, and was then let go. Saddles were sought freely from the humps of any line that ended as asked. Of 2 starts, none gave the step's new bonds with no other change, and 2 took the etchant to another atom or bond.", "zero_point_terms": "They are harmonic, from the vibrations of 10 atoms at and around the reacting bonds, with all the others held. DFT's are from central differences of 0.03 Å, which soften the turning of an X–H, so that a free H₂'s or HF's reads up to about 200i cm⁻¹. "}, "known_errors": ["Where 17 saddles from the same search were set against experiments, mostly for small molecules on silicon and metals, r²SCAN+rVV10's energy from the gas was off by 0.38 eV on average (70% of their mean size), and too low in 16. Against seven measured activation energies of eliminations from silanes, halodisilanes and germanes in the gas, r²SCAN+rVV10 with zero-point terms was off by 0.18 eV on average (8%), and missed our mark on the changes between like reactions (0.28 eV off, or about 100% of their mean size). On those molecules ωB97M-V (7%) and CCSD(T) (5%) met our marks. The highest step of one atom's removal didn't predict the measured activation energies of eight whole etches of Si and SiO₂, and missed our mark. Three of those, all by halogens or their atoms, had a stage for which no path to a stable product was found, and the other five were off by 0.8 eV on average (about 80%). These checks, and any counts of repeated searches, are from calculations in our DFT code, another code. The quickest 26 of 28 steps that were searched afresh in both codes had the same sort of outcome, though in one a search found only a part of the path. Their r²SCAN+rVV10 barriers and other energies differed by a mean 0.018 eV (under 2%), and by at most 0.05 eV but for two reaction energies (0.13 and 0.28 eV), whose searches probably found different products. The other 2 weren't compared.", "In a random 44 steps with a whole barrier, a harder search from another seed moved that by a mean 0.04 eV (3%), and lowered no highest saddle by over 0.05 eV, but in two it found only a barrier 0.3 or 0.5 eV (5 or 48%) higher. Of eight with a partial or stray path, it lowered one by 1.05 eV (75% of those barriers' mean). Of 11 with no barrier, it gave a saddle in one. ", "Energies are electronic ones, extrapolated to no smearing, with no zero-point, thermal or entropy terms and no spin–orbit coupling. They hold for this slab and coverage, and the slab's size wasn't varied for this case."], "doubts": ["In this step both of the molecule's halves form new bonds. A step in which one atom is taken and the rest escapes as a radical wasn't searched, and may be easier.", "The alloy is one random arrangement, with each layer half Ge and every dimer Si–Ge, whereas Ge gathers at a real face."], "reacting_bonds": {"mechanism_searched": "The reacting Si atom gains F, and the Ge atom from which it parts gains F.", "where_the_product's_search_began": "directly", "bonds_to_form": ["Si55–F81", "Ge54–F82"], "bonds_to_break": ["F81–F82", "Si55–Ge54"]}, "outcome": "No path for this step was found, so the barrier is unknown. The search ended thus: “The search hadn't ended after 287 DFT calculations.” The product is the lowest that a separate search with the potential found, relaxed by DFT.", "values": [{"quantity": "barrier", "definition": "No path was found.", "eV": null}, {"quantity": "reaction energy", "definition": "The energy of the surface after the step less that of the reactants apart. It's negative where the step releases energy.", "eV": {"r²SCAN+rVV10": -7.09, "HSE06-D3(BJ)": -6.91, "rev-vdW-DF2": -6.76, "RPBE": -6.22}, "agreement": "The slab's 3 methods with dispersion agree on the sign, and span 0.33 eV, or 5% of r²SCAN+rVV10's value. RPBE, without dispersion, has the same sign as r²SCAN+rVV10.", "zero_point_term_to_add_eV": {"r²SCAN+rVV10": 0.08}}], "states": {"about": "All of these are r²SCAN+rVV10's, unless a key names another method. An atom's number is its place in the cell, and a bonded neighbour is any atom within about 1.3 times the sum of the covalent radii, which at a saddle can be a mere contact. Energies count from the surface before the step, with any arriving gas far away. Stiff vibrations are the harmonic ones above 1300 cm⁻¹, of the atoms around the reacting bonds alone. A slab's gap and edges are those of the whole thin slab at its k-points, surface states and underside included, so they aren't the material's own. Those points omit Γ, so they can overstate even the slab's gap, and serve only to compare states. Where a molecule has no bound empty level, its LUMO is a state of its box. The dipole is the whole cell's, and is positive where its positive end is on top. Bader's charges are left out where their basins were doubtful, and on a slab with covalent bonds between like atoms, where their signs can mislead. Hirshfeld's are on another scale, and are usually several times smaller. ", "in_order": [{"state": "the surface before the step", "is": "a minimum", "lengths_Å": {"Si55–Ge54": 2.46}, "stiff_vibrations_per_cm": [2058, 2155], "bonded_neighbours_Å": {"Ge54": "H78 1.54, Si43 2.40, Si55 2.46, Ge46 2.44", "Si55": "H79 1.49, Si47 2.35, Si48 2.36, Ge54 2.46"}, "hirshfeld_charges_e": {"Ge54": 0.06, "Si55": 0.07}, "gap_eV": {"r²SCAN+rVV10": 1.68, "HSE06-D3(BJ)": 2.07}, "band_edges_from_the_vacuum_eV": {"r²SCAN+rVV10": {"highest_filled": -5.06, "lowest_empty": -3.38}, "HSE06-D3(BJ)": {"highest_filled": -5.26, "lowest_empty": -3.19}}, "dipole_e_Å": 0.01}, {"state": "the arriving gas", "is": "a molecule of F₂", "lengths_Å": {"F81–F82": 1.4}, "bonded_neighbours_Å": {"F81": "F82 1.40", "F82": "F81 1.40"}, "hirshfeld_charges_e": {"F81": 0.0, "F82": 0.0}, "homo_lumo_gap_eV": {"r²SCAN+rVV10": 4.66, "HSE06-D3(BJ)": 7.13}}, {"state": "the surface after the step", "is": "a minimum", "energy_eV": -7.09, "lengths_Å": {"Si55–F81": 1.6, "Ge54–F82": 1.78, "F81–F82": 2.54, "Si55–Ge54": 4.32}, "stiff_vibrations_per_cm": [2058, 2138], "bonded_neighbours_Å": {"Ge54": "H78 1.54, F82 1.78, Si43 2.38, Ge46 2.42", "Si55": "H79 1.50, F81 1.60, Si47 2.35, Si48 2.36", "F81": "Si55 1.60", "F82": "Ge54 1.78"}, "hirshfeld_charges_e": {"Ge54": 0.23, "Si55": 0.24, "F81": -0.19, "F82": -0.23}, "gap_eV": {"r²SCAN+rVV10": 1.69, "HSE06-D3(BJ)": 2.09}, "band_edges_from_the_vacuum_eV": {"r²SCAN+rVV10": {"highest_filled": -5.37, "lowest_empty": -3.67}, "HSE06-D3(BJ)": {"highest_filled": -5.6, "lowest_empty": -3.5}}, "dipole_e_Å": -0.21}]}, "structures": {"about": "Positions in Å of the reacting groups and the atoms that hold them, with the vacuum along +z. The minima and saddles are r²SCAN+rVV10's. The slab is periodic in its plane, so two bonded atoms may be printed a cell apart.", "the surface before the step": "Si43 4.08 9.78 13.85; Ge46 1.29 6.99 13.94; Si47 -1.28 9.61 13.93; Si48 1.46 12.35 13.83; Ge54 2.27 8.88 15.13; Si55 0.51 10.59 15.08; H78 2.67 8.54 16.58; H79 0.17 11.00 16.47", "the surface after the step": "Si43 4.17 9.76 13.82; Ge46 1.30 6.91 13.92; Si47 -1.32 9.64 13.97; Si48 1.43 12.39 13.87; Ge54 2.80 8.35 15.16; Si55 -0.27 11.38 15.15; H78 3.53 7.67 16.33; H79 -1.34 12.43 15.12; F81 -0.01 11.21 16.72; F82 1.70 9.49 15.95"}, "run_times": ["search for the step's paths with the learned potential PET-MAD and D3(BJ), 2 runs (82 atoms): 539 to 5,102 s each on 16 vCPUs (AMD EPYC).", "starts for a second search with the learned potential PET-MAD and D3(BJ), 2 runs (82 atoms): 191 to 250 s each on 8 vCPUs (AMD EPYC, Intel Xeon).", "searches for saddles and their ends with a learned potential, and not DFT, 2 runs (82 atoms): 126 to 153 s each on one shared H100.", "r²SCAN+rVV10 relaxation in VASP, with the learned potential PET-MAD choosing the steps, 4 runs (80 to 82 atoms): 278 to 728 s each on 32 vCPUs (AMD EPYC).", "r²SCAN+rVV10 single point in VASP, after a rough start in RPBE, 6 runs (80 to 82 atoms): 232 to 6,203 s each on 32 vCPUs (AMD EPYC).", "r²SCAN+rVV10 relaxation of a molecule in VASP, with the learned potential PET-MAD choosing the steps (2 atoms): 123 s on 8 vCPUs (AMD EPYC).", "r²SCAN+rVV10 single point of a molecule in VASP, after a rough start in RPBE (2 atoms): 95 s on 8 vCPUs (AMD EPYC).", "r²SCAN+rVV10 search for saddles and their ends in VASP, with the learned potential PET-MAD choosing the steps, 2 runs (82 atoms): 8,783 to 86,675 s each on 32 vCPUs (AMD EPYC, Intel Xeon).", "search for the lowest product with the learned potential PET-MAD and D3(BJ) (82 atoms): 206 s on 16 vCPUs (AMD EPYC).", "rev-vdW-DF2 single point of a molecule in VASP, after a rough start in RPBE (2 atoms): 82 s on 8 vCPUs (AMD EPYC).", "RPBE single point of a molecule in VASP, after a rough start in RPBE (2 atoms): 48 s on 8 vCPUs (AMD EPYC).", "HSE06-D3(BJ) single point of a molecule in VASP, after a rough start in RPBE (2 atoms): 30 s on 8 vCPUs (AMD EPYC).", "rev-vdW-DF2 single point in VASP, after a rough start in RPBE, 3 runs (80 to 82 atoms): 262 to 341 s each on 16 vCPUs (AMD EPYC, Intel Xeon).", "RPBE single point in VASP, after a rough start in RPBE, 3 runs (80 to 82 atoms): 142 to 266 s each on 16 vCPUs (AMD EPYC).", "HSE06-D3(BJ) single point in VASP, after a rough start in RPBE, 3 runs (80 to 82 atoms): 551 to 1,075 s each on 32 vCPUs (AMD EPYC).", "r²SCAN+rVV10 force constants by finite differences in VASP, 4 runs (80 to 82 atoms): 2,756 to 4,827 s each on 32 vCPUs (AMD EPYC).", "r²SCAN+rVV10 force constants by finite differences in VASP (2 atoms): 323 s on 8 vCPUs (AMD EPYC).", "search for open lines to the bond with the learned potential PET-MAD and D3(BJ) (82 atoms): 565 s on 16 vCPUs (AMD EPYC).", "r²SCAN+rVV10 search for a direct attack in VASP, with the learned potential PET-MAD choosing the steps, 2 runs (82 atoms): 3,745 to 8,622 s each on 32 vCPUs (AMD EPYC).", "search for an intact product with the learned potential PET-MAD and D3(BJ) (82 atoms): 295 s on 16 vCPUs (AMD EPYC)."]}